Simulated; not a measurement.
{"series": "Loss of CO from Zr(CO)Z4 as a neutral molecule, in the gas", "what_changes": "the ligand Z, which stays", "about": "These values are gathered from the members' own records, and the series may have further members that aren't given here. A pair of members is compared in the methods that have both. The methods disagree on it if two put it in opposite orders, each by more than any stated margin, and it's otherwise too close to tell if one is within that margin. Signs are counted likewise. A percentage is null where the mean size is within the margin. Agreement between methods doesn't show that they're right.", "quantities": [{"quantity": "the reaction's enthalpy at 298 K, in kJ/mol", "methods_and_checks": ["Single points, in Gaussian bases, on PBE0-D3(BJ) structures, with shared vibrational and spin–orbit terms. CCSD(T) is in a triple-zeta basis, with MP2's correction to quadruple zeta. A member may never have been made. The check that follows covers only the members that are marked as within it. On 25 measured binding enthalpies of neutral ligands (mostly CO on transition metals, and amines and ethers on group 13), ωB97M-V is off by a mean of 13 kJ/mol (12%), and misses the marks that were set beforehand."], "members": [{"member": "ZrF4(CO) (Z = F)", "ωB97M-V": 25.8, "PBE0-D3(BJ)": 25.4, "r²SCAN-D4": 27.3, "ωB97M(2)": 27.8, "CCSD(T)": 26.8}, {"member": "ZrCl4(CO) (Z = Cl)", "ωB97M-V": 21.3, "PBE0-D3(BJ)": 26.0, "r²SCAN-D4": 26.2, "ωB97M(2)": 23.4, "CCSD(T)": 20.2}, {"member": "Zr(NMe2)4(CO) (Z = NMe2, dimethylamido)", "ωB97M-V": 10.9, "PBE0-D3(BJ)": 19.5, "r²SCAN-D4": 24.7, "ωB97M(2)": 12.3, "CCSD(T)": 11.0}, {"member": "Zr(OMe)4(CO) (Z = OMe, methoxo)", "ωB97M-V": 7.8, "PBE0-D3(BJ)": 9.0, "r²SCAN-D4": 10.5, "ωB97M(2)": 6.6, "CCSD(T)": 6.3}], "agreement": {"margin": 4.0, "all methods": {"on_each_member's_sign": {"agree": 4, "disagree": 0}, "on_each_pair's_order": {"agree": 2, "disagree": 0, "too_close_to_tell": 4}}, "PBE0-D3(BJ) against ωB97M-V": {"on_each_member's_sign": {"agree": 4, "disagree": 0}, "on_each_pair's_order": {"agree": 4, "disagree": 0, "too_close_to_tell": 2}, "mean_difference": 3.52, "mean_absolute_difference_as_percent_of_the_mean_size": 22.6, "mean_absolute_difference_in_changes_between_members_as_percent_of_their_mean_size": 47.4}, "r²SCAN-D4 against ωB97M-V": {"on_each_member's_sign": {"agree": 4, "disagree": 0}, "on_each_pair's_order": {"agree": 2, "disagree": 0, "too_close_to_tell": 4}, "mean_difference": 5.72, "mean_absolute_difference_as_percent_of_the_mean_size": 34.8, "mean_absolute_difference_in_changes_between_members_as_percent_of_their_mean_size": 60.7}, "ωB97M(2) against ωB97M-V": {"on_each_member's_sign": {"agree": 4, "disagree": 0}, "on_each_pair's_order": {"agree": 5, "disagree": 0, "too_close_to_tell": 1}, "mean_difference": 1.07, "mean_absolute_difference_as_percent_of_the_mean_size": 10.2, "mean_absolute_difference_in_changes_between_members_as_percent_of_their_mean_size": 16.3}, "CCSD(T) against ωB97M-V": {"on_each_member's_sign": {"agree": 4, "disagree": 0}, "on_each_pair's_order": {"agree": 5, "disagree": 0, "too_close_to_tell": 1}, "mean_difference": -0.375, "mean_absolute_difference_as_percent_of_the_mean_size": 5.6, "mean_absolute_difference_in_changes_between_members_as_percent_of_their_mean_size": 13.5}}}, {"quantity": "the length of the bond that breaks, in Å", "methods_and_checks": ["Relaxed in PBE0-D3(BJ), in the DFT code. On 33 measured gas-phase bond lengths, PBE0-D3(BJ) is off by a mean of 0.009 Å (0.5%), and passes the marks that were set beforehand."], "members": [{"member": "ZrF4(CO) (Z = F)", "PBE0-D3(BJ)": 2.732}, {"member": "ZrCl4(CO) (Z = Cl)", "PBE0-D3(BJ)": 2.576}, {"member": "Zr(NMe2)4(CO) (Z = NMe2, dimethylamido)", "PBE0-D3(BJ)": 2.59}, {"member": "Zr(OMe)4(CO) (Z = OMe, methoxo)", "PBE0-D3(BJ)": 2.966}]}]}